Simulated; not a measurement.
{"formula": "K4Ti2(O2)2F8·H2O", "space_group": "C2/c", "property": "relaxed structure and formation energy", "method": {"name": "r²SCAN", "program": "dft", "known_error": "On oxides and halides in our tests, it missed measured formation enthalpies by 0.07 eV per atom and volumes by 1% on average. Its competing phases and elements may have used any of our builds. Put on one zero, their energies agreed within 0.13 meV per atom in nine of ten, but about one magnetic run in fifty ended in another state."}, "notes": ["The hull is built from a list of measured and predicted phases of these elements, in the same method. Most of those were relaxed by a learned potential and then loosely by DFT, which in a few left the potential's cell as it was.", "In our tests the cohesive energies of 22 transition metals missed by 0.4 eV per atom on average, and a compound carries its elements' errors in proportion.", "A label such as K1 counts that element's sites, in the structure's order.", "In a wide-gap oxide of Ti, V, Nb, Ta, Mo or W, the gap in r²SCAN is typically 0 to 15% below the measured edge of absorption, by our tests."], "caution": "Some of these results are doubtful; see the notes after them.", "structure": {"cell": {"a": 17.396, "b": 6.557, "c": 12.321, "beta": 119.72}, "sites": [["K", "8f", 0.0723, 0.24, 0.1222], ["K", "8f", 0.1717, 0.2554, 0.8235], ["Ti", "8f", 0.1733, 0.3369, 0.5324], ["O", "4e", 0, 0.9783, 0.25], ["O", "8f", 0.0827, 0.3567, 0.5746], ["O", "8f", 0.1064, 0.1474, 0.5673], ["H", "8f", 0.0429, -0.0722, 0.8112], ["F", "8f", 0.0966, 0.3265, 0.3565], ["F", "8f", 0.1636, 0.3693, 0.0232], ["F", "8f", 0.2296, 0.0793, 0.514], ["F", "8f", 0.2339, 0.1384, 0.3016]], "relaxed_in": "r²SCAN", "before_relaxation": {"source": "a measured one from the Crystallography Open Database", "space_group": "C2/c", "cell": {"a": 16.805, "b": 6.532, "c": 12.243, "beta": 115.8}, "sites": [["K", "8f", 0.0667, 0.2274, 0.1447], ["K", "8f", 0.1844, 0.2574, 0.8358], ["Ti", "8f", 0.1686, 0.3342, 0.534], ["O", "4e", 0, 0.816, 0.25], ["O", "8f", 0.0745, 0.3478, 0.5808], ["O", "8f", 0.1044, 0.1381, 0.5734], ["H", "8f", 0.046, 0.08, 0.829], ["F", "8f", 0.0948, 0.3344, 0.3654], ["F", "8f", 0.1549, 0.3698, 0.0266], ["F", "8f", 0.2392, 0.0797, 0.5143], ["F", "8f", 0.2403, 0.1354, 0.3072]]}}, "values": {"formation_energy_eV_per_atom": -2.651, "energy_above_hull_meV_per_atom": 83, "cohesive_energy_eV_per_atom": 4.49, "band_gap_eV": 3.18, "gap_is_direct": true, "least_direct_gap_eV": 3.18, "density_g_per_cm3": 2.65, "volume_Å3_per_atom": 14.53, "magnetic_order": "none", "dimensions_of_bonding": 3, "is_polar": false, "nearest_neighbours_Å": {"O–H": 0.97, "O–O": 1.45, "H–F": 1.86, "Ti–F": 1.88, "K–F": 2.58}, "neighbours": {"K1": "4 F (3 at 2.58 to 2.76 and 1 at 3.13 Å) and 5 O at 2.69 to 2.99 Å", "K2": "7 F at 2.64 to 3.15 Å and 3 O (1 at 2.75, 1 at 2.86 and 1 at 3.07 Å)", "Ti": "5 F at 1.88 to 2.11 Å and 2 O at 1.89 Å [distorted TiF₅O₂ pentagonal bipyramid]", "O1": "2 H at 0.97 Å (101° apart) and 4 K (2 at 2.99 and 2 at 3.07 Å)", "O2 and O3": "1 O at 1.45 Å, 1 Ti at 1.89 Å (O–O–Ti 67 to 68°) and 3 K at 2.69 to 2.88 Å", "H": "1 O at 0.97 Å, facing 1 F at 1.86 Å (O–H···F 152°)", "F1": "1 H at 1.86 Å (bonded to another atom), 1 Ti at 1.90 Å and 3 K (1 at 2.76, 1 at 3.13 and 1 at 3.15 Å)", "F2 and F4": "1 Ti at 1.88 to 1.93 Å and 3 K at 2.58 to 2.86 Å", "F3": "2 Ti at 2.02 and 2.11 Å (108° apart) and 2 K at 2.84 and 3.00 Å"}, "shortest_distances_of_other_pairs_Å": {"Ti–Ti": 3.34, "K–Ti": 3.64, "K–K": 3.82}, "lowest_mixture_of_other_formulas": [{"formula": "K2TiOF4", "space_group": "Pbcn", "share_of_atoms": 0.762, "formation_energy_eV_per_atom": -3.39, "structure_is_from": "the Materials Project"}, {"formula": "H2O", "space_group": "Cmc2_1", "share_of_atoms": 0.143, "formation_energy_eV_per_atom": -1.045, "structure_is_from": "the Materials Project"}, {"formula": "O2", "space_group": "C2/m", "share_of_atoms": 0.095, "formation_energy_eV_per_atom": -0.028, "structure_is_from": "the Materials Project"}], "energy_above_that_mixture_meV_per_atom": 83}, "measured": ["The calculation began from the structure of COD 1539221 (Schmidt and Pausewang, Zeitschrift für anorganische und allgemeine Chemie 559, 135, 1988).", "Measured: volume 14.40 Å³/atom (diffraction)."], "notes_on_the_results": {"notes": ["DFT reaches this structure both by itself and after a learned potential has taken the relaxation's first steps. No distortion of lower symmetry was looked for, except any that an order of spins or orbitals brings, so the crystal may be unstable against one.", "The crystal's relaxation moved far from the starting structure.", "Through its 2 O and 5 F, Ti shares an edge with 1 Ti. That count leaves out K.", "The formation energy is relative to bcc K, ω-Ti (lower in r²SCAN than its usual form), O₂ molecules, H₂ molecules and F₂ molecules.", "No moments survive from a start with parallel spins.", "The band gap is direct, at Γ. The conduction bands are as low at the zone-boundary point k = (1, 0, 0), to within 0.01 eV. Here k is in the reciprocal axes of the conventional cell."]}, "run_times": {"relaxation_and_ground_state": ["The learned potential PET-MAD, first guess at the structure, which DFT may not use (42 atoms): 33 s on 4 vCPUs (AMD EPYC).", "r²SCAN single point, 3 runs (42 atoms): from 9 s (24 k-points, spin-polarised) to 16 s (72 k-points) on 16 vCPUs, summing to 38 s.", "r²SCAN relaxation (42 atoms, 24 k-points, 6 steps): 19 s on 16 vCPUs (Intel Xeon).", "r²SCAN relaxation (42 atoms, 12 k-points, 10 steps): 67 s on 4 vCPUs (Intel Xeon 6975P-C).", "r²SCAN single point with band energies (42 atoms, 24 k-points, bands at 61 k-points): 3 s on one H100 GPU.", "r²SCAN single point with band energies (42 atoms, 24 k-points, bands at 31 k-points): 31 s on 4 vCPUs (Intel Xeon 6975P-C).", "Together these used 24 vCPU-minutes and 3 s of an H100."]}}